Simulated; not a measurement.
{"material": "amorphous SiO₂/largely crystalline HfO₂ with an oxide layer of 75% Th and 25% B", "family": "dipole layers between amorphous silica and largely crystalline hafnia", "design": {"dopant": "B", "codopant": "Th", "share": 75}, "added_cations_1e14_per_cm2": {"B": 1.81, "Th": 5.44}, "method": "Learned potentials made this structure. NEP89 quenched the two films, and PET-MAD relaxed them, and then, with every mass set to 25 u, melted the middle of the stack at 5000 K, held it at 3200 K for 4.5 ps, cooled it to 1400 K in 9 ps and then to 100 K, and relaxed it. r²SCAN at 500 eV (PAW, Γ point, dipole correction) then relaxed it for up to 12 steps, towards 0.12 eV/Å. Atoms tagged 0 stayed where the potentials put them, and those tagged 2 moved as one body. The undoped stacks' and crystalline oxides' values were calculated beforehand in the DFT code, with the same PAW files. A threshold shift is the vacuum step of a blank, which is the same stack with a layer of HfO₂, less this stack's.", "check_against_measurements": "This method missed its check: for six elements, differences between mean shifts were 0.32 V off, where 0.25 was allowed and predicting no change gives 0.44. That supports a large change's direction, and not its size. The other quantities are unchecked. No measured shift was compared for B. No measured shift was compared for Th.", "limits": "There is no silicon channel, gate metal or fixed charge, and the layer was put at the interface by hand. The potentials have no explicit long-range electrostatics. PET-MAD's energies favour large dipoles more than r²SCAN's do, so it probably exaggerates differences between layers. The slab's free faces can set its gap. The melt's height is fixed by an assumed volume for each oxide, which the added thickness mostly repeats.", "note": "This is one small glass. Its step scatters from glass to glass by 0.6 to 1.2 V, depending on the layer, so only the mean of many is a prediction. A state's shares are as the DFT code divides it among the atoms, and another division would give other shares.", "zero_of_the_shifts": "The blank only adds HfO₂ to HfO₂, which should shift nothing, yet its vacuum step lies 0.26 ± 0.05 V from that of the stack with no layer, for an unknown cause. So the zero of these shifts is unsure by about that much, and those from the blank were mostly more negative than the measured ones.", "threshold_shift_of_all_cells_V": {"mean": -0.376, "standard_error": 0.064, "cells": 128, "mean_from_the_stack_with_no_layer": -0.111}, "r2SCAN": {"vacuum_step_hafnia_less_silica_eV": -1.026, "slab_gap_eV": 4.251, "highest_filled_state_shares": {"O": 0.95, "Si": 0.0, "Hf": 0.05, "B": 0.0, "Th": 0.0}, "lowest_empty_state_shares": {"O": 0.39, "Si": 0.01, "Hf": 0.09, "B": 0.0, "Th": 0.51}, "threshold_shift_V": -0.263, "largest_force_left_eV_per_angstrom": 0.103, "dopants": {"B": {"effective_coordination_number": 2.97, "oxygen_bond_angstrom": 1.378, "share_of_its_oxygens_on_Si": 0.0, "share_of_its_oxygens_on_Hf": 0.67}, "Th": {"effective_coordination_number": 5.21, "oxygen_bond_angstrom": 2.303, "share_of_its_oxygens_on_Si": 0.5, "share_of_its_oxygens_on_Hf": 0.38}}, "Si_O_Si_bridges": 42, "oxygens_on_one_Si": 12, "O_O_bonds": 0}, "structure_from_the_learned_potentials": {"cell_angstrom": [10.5, 10.5, 29.0], "elements": "O O O Si O Si Si Si Si O O O Si O O Si O O Si O Si O O Si O Si O Si O Si O O O O O Si O O Si O Si O O O O O O Si O O O O O O O Si O Si Si Si Si O Si O O O O O Si O O O O Hf O Hf Hf O O O O O O O O O Hf Hf O O O Hf O Hf O O O O Hf O Hf O O O Hf O Hf Hf O O O O Hf Hf Hf O Hf Hf O Hf O O O Hf Hf Hf O O O Hf O Hf O O O O O O O O Hf O O O B Th Th B O O Th O O O O Th O O O Th O O O Th O O O", "tags": "10100111100101111100001100001000111111010101001000010001111010110101010022122122122221112121112222212211211121221221111211112212122111212111122211111111111111111111111", "positions_angstrom": [[2.92, 5.487, 9.916], [8.64, 5.703, 7.353], [2.307, 9.791, 8.928], [5.654, 4.928, 6.544], [6.681, 10.021, 8.653], [5.953, 0.944, 8.935], [4.752, 3.998, 11.77], [4.161, 6.394, 10.496], [1.657, 4.854, 9.088], [6.353, 4.644, 7.99], [8.553, 8.902, 7.235], [6.631, 10.012, 14.961], [1.719, 0.686, 8.334], [1.756, 9.04, 12.697], [9.385, 4.631, 12.104], [2.469, 10.394, 13.235], [4.556, 0.901, 9.815], [1.87, 6.463, 12.91], [2.967, 1.622, 5.765], [2.766, 3.223, 5.454], [8.082, 9.222, 8.732], [2.188, 3.916, 7.823], [7.977, 7.938, 9.754], [3.255, 1.581, 10.574], [8.873, 7.211, 5.206], [7.969, 4.474, 8.2], [9.904, 9.843, 5.194], [2.728, 4.519, 6.408], [9.416, 2.265, 10.763], [0.227, 0.651, 5.735], [0.451, 7.987, 6.576], [4.494, 1.259, 5.272], [7.717, 0.567, 11.942], [8.962, 10.382, 9.581], [8.472, 4.576, 9.736], [2.782, 8.291, 9.198], [1.883, 1.617, 9.662], [6.489, 7.665, 15.704], [8.563, 2.838, 5.812], [4.131, 7.087, 11.981], [8.208, 5.837, 5.783], [7.07, 1.798, 9.738], [2.876, 1.287, 7.359], [2.873, 0.825, 11.956], [8.455, 3.114, 7.426], [5.592, 3.574, 5.678], [5.31, 5.238, 10.775], [9.53, 8.482, 6.022], [0.432, 0.506, 7.351], [6.58, 5.996, 5.735], [1.726, 0.815, 5.073], [1.821, 7.796, 10.424], [4.114, 5.325, 6.669], [0.811, 6.047, 8.362], [7.326, 1.817, 5.397], [1.272, 7.692, 11.962], [4.053, 6.848, 14.635], [3.464, 6.293, 13.236], [7.585, 8.653, 14.944], [1.43, 6.865, 7.11], [8.319, 1.072, 10.533], [1.761, 5.754, 5.959], [9.634, 3.859, 10.7], [0.611, 4.137, 10.079], [8.563, 4.352, 5.127], [7.818, 8.179, 13.409], [5.712, 1.647, 7.511], [4.295, 7.759, 9.614], [5.797, 2.002, 5.94], [10.183, 7.45, 11.908], [2.737, 7.598, 7.74], [9.898, 2.016, 5.431], [8.238, 3.067, 22.114], [9.712, 10.066, 23.498], [9.417, 10.21, 18.103], [9.714, 3.066, 23.498], [1.875, 8.316, 22.395], [9.562, 4.799, 20.027], [0.508, 4.814, 23.866], [2.988, 6.566, 22.11], [3.927, 10.137, 13.951], [5.709, 6.568, 21.916], [8.567, 1.318, 23.927], [3.316, 4.816, 23.924], [8.236, 6.57, 22.114], [3.983, 4.189, 16.66], [5.287, 3.04, 19.851], [8.165, 8.293, 18.486], [0.507, 8.317, 23.869], [4.353, 4.955, 19.902], [5.708, 10.067, 21.917], [5.512, 9.961, 19.76], [4.372, 1.095, 19.895], [0.188, 6.538, 19.786], [0.461, 3.066, 21.91], [5.756, 1.316, 23.873], [2.99, 3.067, 22.11], [8.567, 8.319, 23.927], [4.462, 3.065, 23.5], [1.55, 9.958, 18.329], [7.125, 1.318, 22.402], [3.314, 1.317, 23.924], [9.28, 6.552, 18.243], [6.894, 10.054, 18.258], [7.127, 4.817, 22.4], [6.921, 8.28, 20.184], [2.787, 8.236, 18.595], [0.185, 10.15, 19.839], [0.459, 10.065, 21.911], [6.853, 4.848, 20.219], [0.459, 6.567, 21.912], [8.568, 4.819, 23.926], [5.502, 6.592, 19.743], [7.123, 8.318, 22.404], [1.877, 4.815, 22.395], [1.569, 1.375, 20.095], [2.916, 4.93, 18.419], [2.963, 1.146, 18.371], [0.352, 3.446, 15.688], [4.459, 10.066, 23.501], [9.569, 8.384, 19.93], [4.112, 6.702, 17.981], [1.606, 4.8, 20.221], [8.092, 4.799, 18.525], [1.876, 1.317, 22.394], [9.712, 6.567, 23.498], [5.392, 2.992, 15.225], [5.756, 4.816, 23.871], [4.316, 8.287, 20.018], [4.46, 6.565, 23.501], [5.711, 3.066, 21.916], [8.045, 1.354, 18.709], [7.283, 5.422, 13.824], [1.581, 6.59, 18.321], [3.314, 8.316, 23.922], [1.584, 8.312, 20.274], [0.507, 1.317, 23.866], [6.836, 1.258, 20.303], [9.196, 3.002, 18.267], [9.521, 1.336, 20.114], [0.218, 3.126, 19.757], [2.987, 10.067, 22.111], [8.236, 10.068, 22.114], [5.755, 8.316, 23.876], [4.399, 2.913, 16.186], [0.476, 10.019, 16.162], [9.098, 4.144, 14.516], [0.863, 2.95, 16.826], [1.128, 1.604, 17.061], [3.996, 4.745, 13.05], [6.425, 1.358, 13.593], [3.467, 3.017, 18.885], [3.913, 1.717, 16.628], [7.873, 4.723, 16.4], [6.795, 6.566, 18.195], [4.486, 8.998, 15.754], [1.174, 3.763, 17.919], [5.93, 3.081, 12.296], [1.417, 0.406, 14.357], [8.138, 6.83, 11.727], [8.936, 8.816, 15.835], [6.628, 2.975, 18.364], [3.662, 3.1, 10.959], [5.879, 5.39, 15.596], [8.213, 2.232, 14.427], [4.141, 9.833, 18.001], [2.342, 8.701, 16.327]]}, "structure_after_r2SCAN": {"cell_angstrom": [10.5, 10.5, 29.0], "elements": "O O O Si O Si Si Si Si O O O Si O O Si O O Si O Si O O Si O Si O Si O Si O O O O O Si O O Si O Si O O O O O O Si O O O O O O O Si O Si Si Si Si O Si O O O O O Si O O O O Hf O Hf Hf O O O O O O O O O Hf Hf O O O Hf O Hf O O O O Hf O Hf O O O Hf O Hf Hf O O O O Hf Hf Hf O Hf Hf O Hf O O O Hf Hf Hf O O O Hf O Hf O O O O O O O O Hf O O O B Th Th B O O Th O O O O Th O O O Th O O O Th O O O", "tags": "10100111100101111100001100001000111111010101001000010001111010110101010022122122122221112121112222212211211121221221111211112212122111212111122211111111111111111111111", "positions_angstrom": [[3.002, 5.522, 9.834], [8.64, 5.703, 7.353], [2.318, 9.803, 8.926], [5.654, 4.928, 6.544], [6.681, 10.021, 8.653], [5.988, 0.952, 8.921], [4.882, 4.004, 11.593], [4.256, 6.424, 10.382], [1.707, 4.879, 9.07], [6.353, 4.644, 7.99], [8.553, 8.902, 7.235], [6.812, 10.014, 14.854], [1.719, 0.686, 8.334], [1.923, 9.02, 12.647], [9.505, 4.608, 12.021], [2.643, 10.412, 13.088], [4.596, 0.896, 9.787], [1.987, 6.431, 12.841], [2.967, 1.622, 5.765], [2.766, 3.223, 5.454], [8.082, 9.222, 8.732], [2.188, 3.916, 7.823], [7.99, 7.936, 9.729], [3.297, 1.636, 10.475], [8.873, 7.211, 5.206], [7.969, 4.474, 8.2], [9.904, 9.843, 5.194], [2.728, 4.519, 6.408], [9.506, 2.239, 10.67], [0.227, 0.651, 5.735], [0.451, 7.987, 6.576], [4.494, 1.259, 5.272], [7.81, 0.502, 11.819], [9.02, 10.384, 9.482], [8.53, 4.557, 9.711], [2.827, 8.313, 9.174], [1.893, 1.654, 9.621], [6.559, 7.638, 15.502], [8.563, 2.838, 5.812], [4.22, 7.09, 11.876], [8.208, 5.837, 5.783], [7.138, 1.808, 9.674], [2.876, 1.287, 7.359], [2.893, 0.906, 11.847], [8.455, 3.114, 7.426], [5.592, 3.574, 5.678], [5.416, 5.277, 10.633], [9.53, 8.482, 6.022], [0.432, 0.506, 7.351], [6.58, 5.996, 5.735], [1.726, 0.815, 5.073], [1.888, 7.784, 10.391], [4.114, 5.325, 6.669], [0.811, 6.047, 8.362], [7.326, 1.817, 5.397], [1.369, 7.681, 11.93], [4.208, 6.781, 14.489], [3.583, 6.248, 13.109], [7.69, 8.618, 14.814], [1.43, 6.865, 7.11], [8.393, 1.062, 10.437], [1.761, 5.754, 5.959], [9.718, 3.828, 10.626], [0.704, 4.138, 10.076], [8.563, 4.352, 5.127], [7.956, 8.232, 13.282], [5.712, 1.647, 7.511], [4.364, 7.809, 9.531], [5.797, 2.002, 5.94], [10.291, 7.45, 11.927], [2.737, 7.598, 7.74], [9.898, 2.016, 5.431], [8.421, 2.914, 21.742], [9.895, 9.913, 23.126], [9.644, 10.185, 17.736], [9.896, 2.914, 23.126], [2.057, 8.163, 22.023], [9.75, 4.64, 19.687], [0.691, 4.662, 23.494], [3.17, 6.413, 21.738], [4.166, 10.173, 13.659], [5.892, 6.415, 21.545], [8.75, 1.165, 23.555], [3.498, 4.664, 23.553], [8.419, 6.417, 21.742], [4.097, 4.054, 16.334], [5.466, 2.895, 19.501], [8.357, 8.124, 18.031], [0.69, 8.164, 23.497], [4.541, 4.812, 19.548], [5.89, 9.914, 21.545], [5.72, 9.812, 19.403], [4.568, 0.95, 19.557], [0.368, 6.388, 19.419], [0.644, 2.913, 21.538], [5.939, 1.163, 23.502], [3.173, 2.914, 21.738], [8.75, 8.166, 23.555], [4.644, 2.912, 23.128], [1.744, 9.815, 18.014], [7.308, 1.165, 22.03], [3.497, 1.164, 23.552], [9.468, 6.364, 17.881], [7.104, 9.906, 17.903], [7.309, 4.664, 22.028], [7.108, 8.115, 19.793], [2.969, 8.082, 18.265], [0.355, 10.033, 19.488], [0.641, 9.912, 21.539], [7.032, 4.695, 19.87], [0.642, 6.414, 21.54], [8.751, 4.666, 23.554], [5.69, 6.45, 19.382], [7.306, 8.165, 22.032], [2.06, 4.662, 22.023], [1.756, 1.234, 19.757], [3.094, 4.792, 18.081], [3.152, 1.015, 18.057], [0.61, 3.271, 15.34], [4.641, 9.913, 23.129], [9.765, 8.259, 19.468], [4.309, 6.559, 17.631], [1.791, 4.663, 19.863], [8.277, 4.63, 18.206], [2.058, 1.164, 22.022], [9.895, 6.414, 23.126], [5.576, 2.929, 14.957], [5.939, 4.663, 23.499], [4.502, 8.14, 19.671], [4.642, 6.412, 23.129], [5.894, 2.913, 21.544], [8.235, 1.217, 18.353], [7.436, 5.473, 13.636], [1.76, 6.456, 17.957], [3.497, 8.164, 23.551], [1.761, 8.146, 19.918], [0.69, 1.164, 23.494], [7.021, 1.104, 19.937], [9.387, 2.853, 17.903], [9.694, 1.212, 19.785], [0.404, 2.98, 19.398], [3.169, 9.914, 21.739], [8.419, 9.915, 21.742], [5.938, 8.164, 23.504], [4.555, 2.795, 15.876], [0.659, 9.909, 15.907], [9.289, 4.08, 14.339], [1.074, 2.821, 16.51], [1.33, 1.491, 16.826], [4.127, 4.716, 12.893], [6.517, 1.336, 13.421], [3.64, 2.876, 18.55], [4.11, 1.572, 16.291], [8.016, 4.578, 16.117], [6.972, 6.373, 17.812], [4.633, 8.986, 15.486], [1.341, 3.678, 17.578], [6.057, 3.072, 12.073], [1.648, 0.444, 14.234], [8.231, 6.771, 11.68], [8.982, 8.584, 15.811], [6.799, 2.833, 18.012], [3.747, 3.153, 10.794], [6.014, 5.345, 15.408], [8.357, 2.201, 14.171], [4.327, 9.704, 17.691], [2.497, 8.593, 16.016]]}, "run_times": ["melt and quench of 2 cells with the learned potential PET-MAD, 64 runs (167 atoms): 2,367 to 5,486 s each on 4 vCPUs (AMD EPYC, Intel Xeon).", "r²SCAN relaxation, 128 runs (167 atoms): 151 to 1,305 s each on 16 vCPUs (AMD EPYC, Intel Xeon).", "HSE06 single point, 4 runs (167 atoms): 779 to 1,494 s each on 16 vCPUs (AMD EPYC, Intel Xeon)."]}